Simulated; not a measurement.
{"property": "hyperfine couplings of a paramagnetic defect, as ESR and ENDOR would see them", "host": "β-Ga₂O₃", "formula": "Ga2O3", "defect": "Be on a site of Ga next to Fe on a site of Ga", "symbol": "Be_Ga–Fe_Ga", "charge": -1, "spin_S": "5/2", "lies_on": "site 1 of Ga's 2 kinds (4 O at a mean 1.84 Å in the crystal) and site 2 of Ga's 2 kinds (6 O at a mean 2.00 Å in the crystal)", "method": "Every coupling is calculated by DFT, and not measured, in the plane-wave PAW program VASP 6.6.1 (a patched build), with the tensors as in Szász, Hornos, Marsman and Gali (Phys. Rev. B 88, 075202). Each is under its method's name: the screened hybrid HSE06; DD-PBE0, an unscreened hybrid with a share of 1/ε∞ = 0.265 of exact exchange (with ε∞ from r²SCAN in our DFT code); the meta-GGA r²SCAN; or the GGA PBEsol. With less exact exchange a trapped carrier tends to spread further. The cell has 170 sites, on r²SCAN's lattice from our DFT code, with the Γ point alone, a cutoff of 405 eV and the PAW files Be_sv, Fe_pv, Ga_d_GW and O. The starting structure and the spin came from an earlier search over sites, shapes and spins, in r²SCAN and HSE06 in our DFT code. HSE06 relaxed it at that spin, aiming at forces under 0.05 eV/Å. Each method was then made self-consistent at that one structure and spin, from HSE06's orbitals. The contact term includes VASP's perturbative term for the core's polarisation at Fe and O, which VASP finds with a GGA's potential in every method. It leaves out the frozen core's polarisation at Ga. No zero-field splitting is given, since this method can't give one for spins on heavier atoms or on separate anions. The calculation is scalar-relativistic, with no spin–orbit coupling, and so has no g shift and no orbital term. It has no vibrations either. Nuclear spins, moments and abundances are from EasySpin's table, after Stone (IAEA INDC(NDS)-0658 and 0650).", "lab_check": "For transition-metal guests' own nuclei, the method missed its check against 28 measured couplings: HSE06's median error in a coupling's size was 39%, with 8 within 30%. DD-PBE0's was 39%, r²SCAN's 51% and PBEsol's 48%. Even the 16 d³ and d⁵ ions of V to Fe, which have little orbital moment, were all too small in size in HSE06, by 30 to 57%. The 5 d⁷ and d⁸ ions of Co, Ni and Cu, whose orbital term is left out, were all too large, by 15 to 216%. For nuclei other than transition-metal guests' own, the method passed its check against 73 measured couplings of 45 centres: HSE06's median error in a coupling's size was 7%, with 65 within 30%. DD-PBE0's was 7%, r²SCAN's 10% and PBEsol's 19%. HSE06's median error in 16 measured quadrupole couplings' sizes was 8%, and 58 of 71 centres had the point group of their source's model. Signs weren't checked, and many of the measured values were read from abstracts or from others' tables. Another 8 measured centres have no finished calculation.", "known_error": "In tests in HSE06 on a few centres, the largest coupling of the atom with the most spin changed by up to 7% in a cell twice as large (5 centres, in SiC, AlN, Si₃N₄ and HfO₂), by up to 3% with a higher cutoff and finer grids (9 centres), and by under 1% when relaxed further (10). In the first two of those tests, weaker couplings changed by up to 11% and 6%. All of those were at the Γ point. For five more centres in smaller cells of InGaZnO₄, In₂O₃ and ZnO, three of them at a mean-value point, the higher cutoff and finer grids changed none by over 4%. In narrower gaps the spin reaches further, and the errors are larger: for Se⁺ in Si, in PBEsol, 512 sites on a mesh changed the nearest Si's coupling by about 20%, and a weaker one by over a factor of two. Each PAW file was tested on a few small radicals or free ions, against all-electron X2C in PySCF in the same functional, with the coupling's operator by our own code. Each isotope below has VASP's error in a for the worst test with s-like spin, and for the worst with pure p or d spin, whose a comes from polarisation alone, where there was such a test. Those errors are percentages of the all-electron HSE06 value, and a positive one lies on the side away from zero. With p or d spin, much of r²SCAN's and PBEsol's difference from HSE06 in a is this error in the core's treatment, so b and the atoms' spins compare the functionals more fairly. The field gradients weren't tested in that way. Quadrupole couplings of B, Zn, Ga, Ge and In may be somewhat off. Searching 61 defects again, with three times the random moves, found a lower state at 7 of their 183 stable charges (4%).", "definitions": "Couplings are for H = S·A·I, with the state's whole spin S, and include the sign of the isotope's magnetic moment. The isotropic part a is the contact term. The axial part b is half of the dipolar principal value of largest size, so an axial tensor has a + 2b along its axis and a − b across it. At g = 2, 28.0 MHz splits a line by 1 mT. Vzz is the electric field gradient's principal value of largest size, and η is |Vxx − Vyy|/|Vzz|. In the methods other than HSE06, b and Vzz are from the principal values whose axes lie nearest to HSE06's. An atom's spin is the net spin, in electrons, of all the space that is nearer to it than to any other atom, so a vacancy's is shared among its neighbours. The parts by angular momentum are those within its PAW sphere, which misses much of a diffuse orbital and can take in some of a neighbour's. Places are in Å from the defect's middle. They and the axes are in the Cartesian frame of the primitive cell below. A small v is a vacancy.", "notes": ["Spin lies in the d shell of Fe. Except in high-spin d⁵ and octahedral d³, the missing orbital term can change its couplings by up to a factor of three, or even their sign.", "The quadrupole coupling of Be may be somewhat too large, through its PAW file.", "In r²SCAN the a of Be is a little rough. "], "structure_in_HSE06": {"in_words": "One Fe lies on a 6-fold site of Ga, with 6 O at 1.91 to 2.26 Å. One Be lies on a 4-fold site of Ga, with 4 O at 1.65 to 1.81 Å. Those two atoms are 3.17 Å apart.", "atoms_as_element_x_y_z_spin": ["Fe -0.10 0.73 -1.40 4.29", "Be 0.10 -0.73 1.40 0.01", "O 0.97 -2.10 1.67 0.00", "O 0.97 0.65 1.66 0.00", "O -0.37 -0.75 -0.22 0.20", "O -1.24 -0.73 2.62 0.00", "O -0.43 2.33 -0.36 0.14", "O 1.86 0.79 -1.22 0.10", "O -2.00 0.79 -2.23 0.08", "O 0.07 -0.75 -2.93 0.07", "O 0.07 2.36 -2.96 0.05"]}, "spin_on_all_atoms_by_element": {"HSE06": {"Be": 0.01, "Fe": 4.29, "Ga": 0.03, "O": 0.68}, "DD-PBE0": {"Be": 0.01, "Fe": 4.3, "Ga": 0.03, "O": 0.67}, "r²SCAN": {"Be": 0.01, "Fe": 4.18, "Ga": 0.03, "O": 0.78}, "PBEsol": {"Be": 0.01, "Fe": 4.03, "Ga": 0.05, "O": 0.9}}, "isotopes": {"⁵⁷Fe": {"I": "1/2", "γ/2π_MHz/T": 1.379, "natural_abundance_percent": 2.119, "tests_on_radicals": {"with pure d spin": {"all_electron_a_in_HSE06_MHz": -40.0, "VASP's_error_percent": {"HSE06": -3, "r²SCAN": 23, "PBEsol": 2}}}}, "⁹Be": {"I": "3/2", "γ/2π_MHz/T": -5.983, "Q_barn": 0.0529, "natural_abundance_percent": 100.0, "tests_on_radicals": {"with s-like spin": {"all_electron_a_in_HSE06_MHz": -180, "VASP's_error_percent": {"HSE06": 0, "r²SCAN": -8, "PBEsol": 1}}, "VASP's_error_in_b_in_HSE06_percent": -4}}, "¹⁷O": {"I": "5/2", "γ/2π_MHz/T": -5.774, "Q_barn": -0.0256, "natural_abundance_percent": 0.038, "tests_on_radicals": {"with s-like spin": {"all_electron_a_in_HSE06_MHz": -275, "VASP's_error_percent": {"HSE06": 3, "r²SCAN": 15, "PBEsol": 6}}, "with pure p spin": {"all_electron_a_in_HSE06_MHz": -58.8, "VASP's_error_percent": {"HSE06": 5, "r²SCAN": 69, "PBEsol": 19}}, "VASP's_error_in_b_in_HSE06_percent": 2}}, "⁶⁹Ga": {"I": "3/2", "γ/2π_MHz/T": 10.248, "Q_barn": 0.171, "natural_abundance_percent": 60.108, "tests_on_radicals": {"with s-like spin": {"all_electron_a_in_HSE06_MHz": 1783, "VASP's_error_percent": {"HSE06": -1, "r²SCAN": -3, "PBEsol": 0}}, "with pure p spin": {"all_electron_a_in_HSE06_MHz": -310, "VASP's_error_percent": {"HSE06": 22, "r²SCAN": 31, "PBEsol": 5}}, "VASP's_error_in_b_in_HSE06_percent": -2}}}, "about_the_shells": "No symmetry was imposed on the runs. The approximate point group has those of the crystal's operations that keep the nearby atoms within 0.07 Å (0.2 Å in a flexible network, if its bonds match), and the main spins and their couplings within 15%, in HSE06 or on a mesh if one was run. Spins and tensors are averaged over it, since the supercell and its k-point often have less symmetry than the defect. Where they split like nuclei by more than that, the group found is too low. A shell is the nuclei of one element that lie about as far from the defect's middle and whose principal values match within about 5% of the largest, by symmetry or by chance. Its values are their mean, and its place, neighbours and axis are those of one of them. Only the defect's own atoms, those with the most spin and the most strongly coupled are given, and none that lies nearly as close to the defect's image in the next cell. The values are for one frozen structure, whose spin can be gathered on fewer atoms than ESR finds. A real centre that hops or tunnels between like distortions shows their average, and one on another of the host's sites may differ.", "approximate_point_group": "C1", "shells": [{"nucleus": "⁵⁷Fe", "count": 1, "role": "the defect's own and the one with the most spin in HSE06", "place_Å": "-0.10 0.73 -1.40", "neighbours": "6 O at 1.91 to 2.26 Å", "spin_on_each_atom": {"HSE06": 4.289, "DD-PBE0": 4.302, "r²SCAN": 4.177, "PBEsol": 4.033}, "spin_in_its_sphere_in_HSE06": {"s": 0.013, "p": 0.027, "d": 4.207}, "isotropic_a_MHz": {"HSE06": -20.5, "DD-PBE0": -20.8, "r²SCAN": -16.3, "PBEsol": -16.0}, "core's_part_of_a_in_HSE06_MHz": -29.7, "axial_b_MHz": {"HSE06": 0.11, "DD-PBE0": 0.11, "r²SCAN": 0.15, "PBEsol": 0.19}, "principal_values_in_HSE06_MHz": [-20.7, -20.5, -20.3], "axis_of_b_in_HSE06": "0.06 0.96 0.26"}, {"nucleus": "⁹Be", "count": 1, "role": "the defect's own", "place_Å": "0.10 -0.73 1.40", "from_the_nearest_atom_with_the_most_spin_Å": 3.17, "neighbours": "4 O at 1.65 to 1.81 Å", "spin_on_each_atom": {"HSE06": 0.007, "DD-PBE0": 0.007, "r²SCAN": 0.007, "PBEsol": 0.01}, "spin_in_its_sphere_in_HSE06": {"s": 0.001, "p": 0.003}, "isotropic_a_MHz": {"HSE06": -0.29, "DD-PBE0": -0.28, "r²SCAN": -0.27, "PBEsol": -0.38}, "axial_b_MHz": {"HSE06": -0.37, "DD-PBE0": -0.37, "r²SCAN": -0.37, "PBEsol": -0.37}, "principal_values_in_HSE06_MHz": [-1.02, 0.12, 0.03], "axis_of_b_in_HSE06": "0.12 -0.35 0.93", "quadrupole_coupling_eQVzz/h_MHz": {"HSE06": 0.36, "DD-PBE0": 0.36, "r²SCAN": 0.34, "PBEsol": 0.34}, "η_in_HSE06": 0.47}, {"nucleus": "¹⁷O", "count": 1, "place_Å": "1.86 0.79 -1.22", "from_the_nearest_atom_with_the_most_spin_Å": 1.97, "neighbours": "2 Ga at 1.83 Å and 1 Fe at 1.97 Å", "spin_on_each_atom": {"HSE06": 0.102, "DD-PBE0": 0.1, "r²SCAN": 0.116, "PBEsol": 0.131}, "spin_in_its_sphere_in_HSE06": {"s": 0.009, "p": 0.076}, "isotropic_a_MHz": {"HSE06": -16.0, "DD-PBE0": -15.9, "r²SCAN": -18.3, "PBEsol": -17.4}, "core's_part_of_a_in_HSE06_MHz": 2.44, "axial_b_MHz": {"HSE06": -2.08, "DD-PBE0": -2.09, "r²SCAN": -2.03, "PBEsol": -1.74}, "principal_values_in_HSE06_MHz": [-20.2, -15.1, -12.8], "axis_of_b_in_HSE06": "1.00 0.03 0.05", "quadrupole_coupling_eQVzz/h_MHz": {"HSE06": 5.99, "DD-PBE0": 5.99, "r²SCAN": 5.78, "PBEsol": 5.71}, "η_in_HSE06": 0.18}, {"nucleus": "¹⁷O", "count": 1, "place_Å": "-0.43 2.33 -0.36", "from_the_nearest_atom_with_the_most_spin_Å": 1.94, "neighbours": "2 Ga at 1.84 to 1.94 Å and 1 Fe at 1.94 Å", "spin_on_each_atom": {"HSE06": 0.141, "DD-PBE0": 0.139, "r²SCAN": 0.161, "PBEsol": 0.183}, "spin_in_its_sphere_in_HSE06": {"s": 0.008, "p": 0.111}, "isotropic_a_MHz": {"HSE06": -12.7, "DD-PBE0": -12.7, "r²SCAN": -15.1, "PBEsol": -12.4}, "core's_part_of_a_in_HSE06_MHz": 3.73, "axial_b_MHz": {"HSE06": -2.55, "DD-PBE0": -2.55, "r²SCAN": -2.57, "PBEsol": -2.2}, "principal_values_in_HSE06_MHz": [-17.8, -11.6, -8.74], "axis_of_b_in_HSE06": "-0.25 0.83 0.50", "quadrupole_coupling_eQVzz/h_MHz": {"HSE06": 4.15, "DD-PBE0": 4.15, "r²SCAN": 3.89, "PBEsol": 3.75}, "η_in_HSE06": 0.76}, {"nucleus": "¹⁷O", "count": 1, "place_Å": "-0.37 -0.75 -0.22", "from_the_nearest_atom_with_the_most_spin_Å": 1.91, "neighbours": "1 Be at 1.69 Å, 1 Fe at 1.91 Å and 1 Ga at 1.93 Å", "spin_on_each_atom": {"HSE06": 0.197, "DD-PBE0": 0.194, "r²SCAN": 0.225, "PBEsol": 0.254}, "spin_in_its_sphere_in_HSE06": {"s": 0.008, "p": 0.163}, "isotropic_a_MHz": {"HSE06": -12.7, "DD-PBE0": -12.7, "r²SCAN": -15.3, "PBEsol": -11.1}, "core's_part_of_a_in_HSE06_MHz": 5.5, "axial_b_MHz": {"HSE06": -2.54, "DD-PBE0": -2.55, "r²SCAN": -2.48, "PBEsol": -1.98}, "principal_values_in_HSE06_MHz": [-17.7, -12.5, -7.68], "quadrupole_coupling_eQVzz/h_MHz": {"HSE06": 3.45, "DD-PBE0": 3.46, "r²SCAN": 3.07, "PBEsol": 2.76}, "η_in_HSE06": 0.53}, {"nucleus": "¹⁷O", "count": 1, "place_Å": "-2.00 0.79 -2.23", "from_the_nearest_atom_with_the_most_spin_Å": 2.07, "neighbours": "3 Ga at 1.86 to 2.08 Å and 1 Fe at 2.07 Å", "spin_on_each_atom": {"HSE06": 0.08, "DD-PBE0": 0.079, "r²SCAN": 0.089, "PBEsol": 0.097}, "spin_in_its_sphere_in_HSE06": {"s": 0.006, "p": 0.063}, "isotropic_a_MHz": {"HSE06": -9.83, "DD-PBE0": -9.82, "r²SCAN": -11.3, "PBEsol": -10.2}, "core's_part_of_a_in_HSE06_MHz": 2.09, "axial_b_MHz": {"HSE06": -2.78, "DD-PBE0": -2.77, "r²SCAN": -2.94, "PBEsol": -2.89}, "principal_values_in_HSE06_MHz": [-15.4, -7.15, -6.95], "axis_of_b_in_HSE06": "0.90 -0.02 0.44", "quadrupole_coupling_eQVzz/h_MHz": {"HSE06": -2.58, "DD-PBE0": -2.58, "r²SCAN": -2.5, "PBEsol": -2.55}, "η_in_HSE06": 0.35}, {"nucleus": "¹⁷O", "count": 1, "place_Å": "0.07 -0.75 -2.93", "from_the_nearest_atom_with_the_most_spin_Å": 2.13, "neighbours": "3 Ga at 1.87 to 2.08 Å and 1 Fe at 2.13 Å", "spin_on_each_atom": {"HSE06": 0.067, "DD-PBE0": 0.066, "r²SCAN": 0.075, "PBEsol": 0.083}, "spin_in_its_sphere_in_HSE06": {"s": 0.006, "p": 0.052}, "isotropic_a_MHz": {"HSE06": -9.31, "DD-PBE0": -9.3, "r²SCAN": -10.7, "PBEsol": -10.0}, "core's_part_of_a_in_HSE06_MHz": 1.7, "axial_b_MHz": {"HSE06": -2.5, "DD-PBE0": -2.49, "r²SCAN": -2.64, "PBEsol": -2.59}, "principal_values_in_HSE06_MHz": [-14.3, -6.84, -6.78], "axis_of_b_in_HSE06": "0.00 0.75 0.66", "quadrupole_coupling_eQVzz/h_MHz": {"HSE06": -3.0, "DD-PBE0": -3.0, "r²SCAN": -2.91, "PBEsol": -2.92}, "η_in_HSE06": 0.53}, {"nucleus": "⁶⁹Ga", "count": 1, "place_Å": "-0.10 -2.21 -1.45", "from_the_nearest_atom_with_the_most_spin_Å": 2.94, "neighbours": "6 O at 1.92 to 2.18 Å", "spin_on_each_atom": {"HSE06": 0.003, "DD-PBE0": 0.002, "r²SCAN": 0.003, "PBEsol": 0.006}, "spin_in_its_sphere_in_HSE06": {"s": 0.001, "p": 0.001, "d": 0.001}, "isotropic_a_MHz": {"HSE06": 5.15, "DD-PBE0": 5.07, "r²SCAN": 6.66, "PBEsol": 10.1}, "axial_b_MHz": {"HSE06": 0.76, "DD-PBE0": 0.75, "r²SCAN": 0.76, "PBEsol": 0.83}, "principal_values_in_HSE06_MHz": [6.66, 4.56, 4.23], "axis_of_b_in_HSE06": "-0.03 0.99 0.16", "quadrupole_coupling_eQVzz/h_MHz": {"HSE06": 10.8, "DD-PBE0": 10.8, "r²SCAN": 10.4, "PBEsol": 10.3}, "η_in_HSE06": 0.72}], "agreement_between_methods": {"about": "Each is against HSE06. The overlap is 1 − Σ|s − s′|/Σ(|s| + |s′|) over all atoms, and is 1 where their spins are the same. The counts and the mean are over the shells above that have a principal value of 5 MHz or more in HSE06, and the mean is of the changes' sizes, in the principal value whose axis lies nearest to that of HSE06's largest. DD-PBE0 has nearly HSE06's share of exact exchange in this host, so their agreement is little test.", "DD-PBE0": {"overlap_of_the_atoms'_spins": 1.0, "shells_with_the_same_sign_of_a": "7 of 7", "same_strongest_shell": true, "mean_change_in_the_largest_principal_value_percent": 1}, "r²SCAN": {"overlap_of_the_atoms'_spins": 0.98, "shells_with_the_same_sign_of_a": "7 of 7", "same_strongest_shell": false, "mean_change_in_the_largest_principal_value_percent": 15}, "PBEsol": {"overlap_of_the_atoms'_spins": 0.95, "shells_with_the_same_sign_of_a": "7 of 7", "same_strongest_shell": false, "mean_change_in_the_largest_principal_value_percent": 19}}, "host_crystal": {"space_group": "C2/m", "primitive_cell_Å": ["0.0000 3.0398 0.0000", "-1.3888 0.0000 5.6410", "6.1283 -1.5199 0.0022"], "supercell_matrix": [[-2, -2, -1], [-4, 1, 0], [1, -1, -2]], "nearest_image_Å": 12.6}, "run_times": ["a rough start in PBEsol or PBEsol+U, an HSE06 relaxation, and the couplings in HSE06 and then in the three other methods, in VASP (170 atoms): 18,019 s on 32 vCPUs (Intel Xeon)."]}